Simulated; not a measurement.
{"formula": "YPS4", "space_group": "P2_1/c", "property": "Bader charges", "method": {"name": "r²SCAN+rVV10, with Bader's analysis of the density", "program": "our DFT code", "known_error": "In our tests on over 100 crystals, our DFT code's and VASP's mean charges of an element differed by 0.01 e in the median, and by about 0.3 e at most, in perchlorates, where our DFT code's match a calculation with all the electrons."}, "notes": ["A Bader charge is not an oxidation state: in a salt it's usually smaller, and in an alloy it also counts how the atoms share the space.", "Our own script averages the atoms' charges, and gives any maximum of the density on a bond between two like atoms of a non-metal or metalloid to those atoms.", "The remaining notes are on the crystal's structure and ground state.", "The gap in r²SCAN+rVV10 is typically 20 to 30% too narrow, by our tests."], "caution": "The crystal's structure or ground state is in some doubt; see the notes after the results.", "values": {"mean_charges_e": {"Y": 2.04, "P": 1.6, "S": -0.91}, "mean_basin_volumes_Å3": {"Y": 14.6, "P": 9.8, "S": 29.2}}, "structure": {"cell": {"a": 8.265, "b": 6.468, "c": 12.674, "beta": 122.96}, "sites": [["Y", "4e", 0.063, 0.1798, 0.1662], ["P", "4e", 0.205, 0.2274, 0.4668], ["S", "4e", 0.0811, 0.7388, 0.5903], ["S", "4e", 0.2391, 0.5425, 0.8949], ["S", "4e", 0.2568, 0.0507, 0.8727], ["S", "4e", 0.3775, 0.2474, 0.6541]], "relaxed_in": "r²SCAN+rVV10", "starting_structure": "a calculated one from the Open Quantum Materials Database"}, "ground_state": {"method": "r²SCAN+rVV10", "program": "our DFT code", "energy_above_hull_meV_per_atom": 11, "magnetic_order": "none"}, "notes_on_the_results": {"notes": ["The remaining notes are on the crystal's structure and ground state.", "The crystal lies 11 meV per atom above another structure of this formula, a measured one (COD 1536859) in space group I4_1/acd."]}, "run_times": {"this_property": ["Our DFT code, r²SCAN+rVV10 single point with Bader charges (24 atoms, 72 k-points): 19 s on 16 vCPUs (AMD EPYC)."]}}